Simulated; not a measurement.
{"material": "amorphous SiO₂/largely crystalline HfO₂ with an oxide layer of 50% Dy and 50% Nb", "family": "dipole layers between amorphous silica and largely crystalline hafnia", "design": {"dopant": "Dy", "codopant": "Nb", "share": 50}, "added_cations_1e14_per_cm2": {"Dy": 3.63, "Nb": 3.63}, "method": "Learned potentials made this structure. NEP89 quenched the two films, and PET-MAD relaxed them, and then, with every mass set to 25 u, melted the middle of the stack at 5000 K, held it at 3200 K for 4.5 ps, cooled it to 1400 K in 9 ps and then to 100 K, and relaxed it. r²SCAN in our DFT code at 500 eV (PAW, Γ point, dipole correction) then relaxed it for up to 12 steps, towards 0.12 eV/Å. Atoms tagged 0 stayed where the potentials put them, and those tagged 2 moved as one body. The undoped stacks' and crystalline oxides' values were calculated beforehand in our DFT code, with the same PAW files. A threshold shift is the vacuum step of a blank, which is the same stack with a layer of HfO₂, less this stack's. The learned potential is poor for open 4f shells, so it melted Y in place of Dy, and only the DFT relaxation tells the two apart. There Dy is trivalent, with its 4f electrons held in the core, so their levels are left out of the gap.", "check_against_measurements": "This method missed its check: for six elements, differences between mean shifts were 0.32 V off, where 0.25 was allowed and predicting no change gives 0.44. That supports a large change's direction, and not its size. The other quantities are unchecked. Measured with Dy alone, in other stacks: about −0.25 V from a 1 nm cap, of which an unknown share reached the interface (Van Elshocht et al., Journal of Vacuum Science and Technology B 27, 209, 2009). No measured shift was compared for Nb.", "limits": "There is no silicon channel, gate metal or fixed charge, and the layer was put at the interface by hand. The potentials have no explicit long-range electrostatics. PET-MAD's energies favour large dipoles more than r²SCAN's do, so it probably exaggerates differences between layers. The slab's free faces can set its gap. The melt's height is fixed by an assumed volume for each oxide, which the added thickness mostly repeats.", "note": "This is one small glass. Its step scatters from glass to glass by 0.6 to 1.2 V, depending on the layer, so only the mean of many is a prediction. A state's shares are as our DFT code divides it among the atoms, and another division would give other shares.", "caution": "Some of these results are doubtful; see the notes after them.", "zero_of_the_shifts": "The blank only adds HfO₂ to HfO₂, which should shift nothing, yet its vacuum step lies 0.26 ± 0.05 V from that of the stack with no layer, for an unknown cause. So the zero of these shifts is unsure by about that much, and those from the blank were mostly more negative than the measured ones.", "threshold_shift_of_all_cells_V": {"mean": -0.308, "standard_error": 0.074, "cells": 126, "mean_from_the_stack_with_no_layer": -0.041}, "r2SCAN": {"vacuum_step_hafnia_less_silica_eV": -0.824, "slab_gap_eV": 3.073, "highest_filled_state_shares": {"O": 0.95, "Si": 0.0, "Hf": 0.05, "Nb": 0.0, "Dy": 0.0}, "lowest_empty_state_shares": {"O": 0.37, "Si": 0.0, "Hf": 0.02, "Nb": 0.6, "Dy": 0.01}, "threshold_shift_V": -0.878, "largest_force_left_eV_per_angstrom": 0.104, "dopants": {"Dy": {"effective_coordination_number": 5.97, "oxygen_bond_angstrom": 2.269, "share_of_its_oxygens_on_Si": 0.09, "share_of_its_oxygens_on_Hf": 0.82}, "Nb": {"effective_coordination_number": 4.62, "oxygen_bond_angstrom": 1.932, "share_of_its_oxygens_on_Si": 0.24, "share_of_its_oxygens_on_Hf": 0.53}}, "Si_O_Si_bridges": 44, "oxygens_on_one_Si": 8, "O_O_bonds": 0}, "structure_from_the_learned_potentials": {"cell_angstrom": [10.5, 10.5, 29.0], "elements": "O O O O O Si Si Si Si O Si Si O O O O O O O O Si Si O O Si Si O O O O Si O O Si Si O O Si O O Si Si Si Si O Si O O O O O O Si Si O O O Si O O O O O Si O O O O O Si O O Hf O Hf Hf Hf Hf O O O O O O O O O O O Hf O O O O O O O O O O O O O O Hf Hf Hf O O O O O Hf Hf Hf O O O O O Hf Hf Hf Hf Hf Hf O Hf O Hf Hf O O O O O Hf Hf O O Hf O O O O O O O O Nb O O O O O Nb Nb O O O O O Dy Dy Dy Nb Dy O", "tags": "011010011110010011100101011000111100001111111011100001110000000000111001221111211121211221222121121212211212212121211212122122221122111121222112111111111111111111111111", "positions_angstrom": [[1.5, 6.109, 8.438], [0.627, 3.856, 9.79], [8.979, 0.214, 12.329], [9.453, 1.032, 5.111], [10.358, 7.63, 12.344], [4.208, 8.184, 6.116], [9.647, 2.476, 5.906], [9.43, 6.355, 12.789], [0.929, 8.327, 11.342], [3.861, 9.404, 10.397], [7.155, 4.229, 9.433], [3.072, 6.487, 8.304], [7.533, 4.379, 7.807], [9.958, 5.068, 11.914], [8.498, 3.562, 5.492], [2.8, 2.696, 7.43], [2.188, 1.624, 9.69], [2.259, 3.397, 11.703], [5.32, 7.549, 11.572], [9.347, 2.106, 7.469], [7.524, 4.675, 6.221], [9.822, 4.617, 10.362], [7.769, 8.031, 7.55], [4.738, 2.626, 12.139], [6.704, 9.218, 7.579], [0.154, 6.883, 8.758], [7.825, 6.586, 12.418], [3.265, 4.152, 5.346], [8.193, 6.123, 5.836], [9.105, 8.671, 5.31], [1.355, 2.668, 10.6], [2.094, 8.862, 15.091], [9.308, 0.442, 9.623], [6.039, 2.173, 11.261], [9.963, 10.041, 5.622], [0.976, 9.902, 5.103], [5.645, 8.907, 6.394], [2.952, 1.328, 8.294], [5.825, 0.629, 10.819], [9.954, 3.949, 16.57], [6.349, 6.268, 11.748], [3.854, 7.862, 10.903], [9.997, 0.432, 11.116], [5.141, 5.457, 14.438], [9.569, 5.939, 9.471], [2.338, 2.895, 5.873], [7.232, 2.316, 12.311], [3.684, 6.721, 9.774], [6.61, 5.539, 10.294], [3.351, 7.867, 7.469], [0.69, 3.065, 5.741], [9.98, 10.101, 7.244], [4.397, 5.188, 5.984], [5.038, 10.272, 9.712], [5.974, 9.162, 9.014], [5.448, 5.401, 12.827], [5.934, 4.643, 5.781], [2.359, 10.478, 5.718], [3.961, 5.355, 7.552], [3.424, 9.337, 5.296], [2.252, 0.192, 7.35], [2.692, 1.472, 5.123], [4.458, 0.77, 8.558], [8.807, 7.499, 6.443], [10.143, 7.243, 7.306], [4.354, 6.725, 5.369], [0.548, 8.041, 9.789], [8.528, 3.711, 10.121], [6.127, 3.035, 9.861], [9.003, 0.622, 8.026], [7.481, 0.161, 7.596], [2.439, 7.833, 11.751], [3.93, 4.967, 23.468], [5.08, 3.216, 23.893], [7.716, 8.445, 19.678], [3.065, 5.021, 19.832], [0.331, 6.502, 18.58], [8.482, 1.596, 13.648], [10.33, 3.226, 23.897], [9.187, 7.026, 19.636], [4.02, 6.714, 19.835], [1.46, 10.342, 20.26], [2.638, 3.223, 23.844], [7.12, 3.243, 20.164], [5.4, 4.967, 22.079], [6.838, 1.456, 18.13], [1.502, 6.608, 20.285], [5.399, 8.469, 22.077], [10.326, 10.224, 23.892], [0.275, 10.259, 18.615], [7.884, 10.223, 23.843], [7.926, 8.473, 21.885], [5.401, 1.47, 22.074], [9.114, 9.944, 19.644], [2.635, 10.22, 23.84], [1.799, 4.331, 14.182], [9.692, 1.745, 18.749], [2.679, 1.475, 21.885], [1.55, 3.11, 20.096], [2.677, 8.474, 21.88], [1.247, 8.386, 18.501], [5.077, 10.219, 23.89], [5.075, 6.717, 23.892], [8.901, 3.576, 14.185], [0.19, 7.996, 15.582], [1.265, 10.225, 22.367], [0.556, 3.17, 18.256], [7.928, 4.971, 21.888], [10.326, 6.722, 23.893], [6.482, 5.604, 15.226], [7.883, 6.726, 23.843], [0.163, 9.835, 16.585], [6.518, 3.219, 22.367], [2.973, 1.503, 19.733], [1.268, 3.226, 22.369], [9.64, 7.027, 16.997], [6.752, 6.729, 20.247], [7.93, 1.475, 21.886], [9.884, 4.646, 19.125], [7.887, 3.223, 23.844], [8.042, 5.17, 19.765], [3.928, 8.468, 23.466], [9.178, 8.472, 23.471], [7.97, 1.311, 19.714], [6.514, 6.719, 22.368], [9.181, 4.972, 23.472], [2.634, 6.724, 23.836], [3.933, 1.469, 23.468], [3.91, 10.104, 19.764], [7.394, 9.296, 15.7], [6.516, 10.22, 22.367], [0.149, 8.474, 22.081], [6.654, 10.193, 20.205], [7.266, 4.892, 17.973], [5.66, 8.534, 15.14], [9.831, 6.11, 14.361], [9.182, 1.474, 23.472], [2.906, 8.341, 19.744], [0.151, 1.478, 22.081], [2.679, 4.969, 21.883], [1.263, 6.723, 22.364], [4.291, 4.044, 14.734], [7.171, 8.956, 17.701], [0.149, 4.973, 22.079], [4.164, 3.37, 20.015], [0.747, 9.924, 11.368], [1.801, 3.185, 16.372], [1.752, 4.966, 18.21], [3.939, 8.254, 17.655], [3.854, 8.46, 15.834], [1.608, 1.252, 18.065], [4.173, 1.691, 18.139], [0.085, 1.699, 14.623], [4.099, 4.809, 17.454], [1.606, 6.462, 16.259], [3.309, 3.097, 13.247], [0.167, 3.54, 14.857], [2.823, 1.566, 13.965], [3.938, 6.425, 15.051], [7.499, 0.632, 15.023], [0.16, 1.9, 11.376], [3.996, 10.334, 16.11], [5.628, 3.322, 18.33], [8.338, 5.419, 16.089], [5.266, 10.355, 18.111], [2.747, 4.959, 16.218], [1.945, 0.664, 15.819], [8.907, 8.509, 14.834]]}, "structure_after_r2SCAN": {"cell_angstrom": [10.5, 10.5, 29.0], "elements": "O O O O O Si Si Si Si O Si Si O O O O O O O O Si Si O O Si Si O O O O Si O O Si Si O O Si O O Si Si Si Si O Si O O O O O O Si Si O O O Si O O O O O Si O O O O O Si O O Hf O Hf Hf Hf Hf O O O O O O O O O O O Hf O O O O O O O O O O O O O O Hf Hf Hf O O O O O Hf Hf Hf O O O O O Hf Hf Hf Hf Hf Hf O Hf O Hf Hf O O O O O Hf Hf O O Hf O O O O O O O O Nb O O O O O Nb Nb O O O O O Dy Dy Dy Nb Dy O", "tags": "011010011110010011100101011000111100001111111011100001110000000000111001221111211121211221222121121212211212212121211212122122221122111121222112111111111111111111111111", "positions_angstrom": [[1.5, 6.109, 8.438], [0.491, 3.767, 9.588], [8.844, 0.316, 12.262], [9.453, 1.032, 5.111], [10.305, 7.542, 12.255], [4.208, 8.184, 6.116], [9.647, 2.476, 5.906], [9.355, 6.257, 12.62], [0.886, 8.333, 11.326], [3.833, 9.431, 10.379], [7.06, 4.224, 9.382], [3.072, 6.487, 8.304], [7.533, 4.379, 7.807], [9.94, 4.952, 11.813], [8.498, 3.562, 5.492], [2.8, 2.696, 7.43], [2.155, 1.594, 9.667], [2.196, 3.572, 11.466], [5.302, 7.593, 11.527], [9.347, 2.106, 7.469], [7.524, 4.675, 6.221], [9.755, 4.568, 10.245], [7.769, 8.031, 7.55], [4.554, 2.509, 11.954], [6.704, 9.218, 7.579], [0.161, 6.898, 8.756], [7.765, 6.488, 12.244], [3.265, 4.152, 5.346], [8.193, 6.123, 5.836], [9.105, 8.671, 5.31], [1.294, 2.691, 10.48], [1.758, 8.809, 14.721], [9.304, 0.452, 9.612], [5.93, 2.172, 11.168], [9.963, 10.041, 5.622], [0.976, 9.902, 5.103], [5.645, 8.907, 6.394], [2.952, 1.328, 8.294], [5.886, 0.605, 10.755], [9.826, 4.055, 16.345], [6.261, 6.253, 11.61], [3.818, 7.893, 10.891], [9.945, 0.475, 11.122], [4.918, 5.474, 14.199], [9.56, 5.966, 9.463], [2.338, 2.895, 5.873], [7.071, 2.438, 12.241], [3.658, 6.736, 9.778], [6.496, 5.573, 10.138], [3.351, 7.867, 7.469], [0.69, 3.065, 5.741], [9.98, 10.101, 7.244], [4.397, 5.188, 5.984], [5.039, 10.257, 9.694], [5.954, 9.132, 8.997], [5.305, 5.353, 12.604], [5.934, 4.643, 5.781], [2.359, 10.478, 5.718], [3.961, 5.355, 7.552], [3.424, 9.337, 5.296], [2.252, 0.192, 7.35], [2.692, 1.472, 5.123], [4.458, 0.77, 8.558], [8.807, 7.499, 6.443], [10.143, 7.243, 7.306], [4.354, 6.725, 5.369], [0.559, 8.083, 9.756], [8.418, 3.719, 10.092], [6.018, 3.041, 9.771], [9.003, 0.622, 8.026], [7.481, 0.161, 7.596], [2.403, 7.866, 11.737], [3.678, 4.831, 23.092], [4.828, 3.08, 23.517], [7.449, 8.307, 19.301], [2.844, 4.923, 19.483], [0.076, 6.368, 18.209], [8.238, 1.624, 13.606], [10.078, 3.09, 23.521], [8.918, 6.897, 19.25], [3.759, 6.631, 19.486], [1.204, 10.197, 19.883], [2.386, 3.088, 23.468], [6.847, 3.108, 19.8], [5.148, 4.831, 21.703], [6.575, 1.324, 17.765], [1.251, 6.5, 19.901], [5.147, 8.333, 21.701], [10.074, 10.089, 23.516], [-0.003, 10.158, 18.254], [7.632, 10.087, 23.466], [7.674, 8.337, 21.509], [5.149, 1.334, 21.698], [8.836, 9.819, 19.257], [2.383, 10.084, 23.464], [1.656, 4.362, 13.962], [9.419, 1.634, 18.38], [2.427, 1.34, 21.509], [1.303, 2.977, 19.75], [2.425, 8.338, 21.504], [0.945, 8.285, 18.11], [4.825, 10.083, 23.514], [4.822, 6.581, 23.516], [8.545, 3.608, 14.195], [-0.096, 7.95, 15.291], [1.013, 10.09, 21.991], [0.307, 3.05, 17.956], [7.676, 4.836, 21.511], [10.074, 6.586, 23.517], [6.208, 5.863, 14.992], [7.631, 6.59, 23.467], [-0.183, 9.802, 16.214], [6.266, 3.084, 21.991], [2.734, 1.382, 19.366], [1.016, 3.09, 21.993], [9.356, 6.946, 16.675], [6.496, 6.589, 19.868], [7.678, 1.339, 21.51], [9.668, 4.52, 18.864], [7.635, 3.087, 23.468], [7.804, 5.04, 19.413], [3.675, 8.332, 23.089], [8.926, 8.336, 23.094], [7.698, 1.171, 19.341], [6.262, 6.583, 21.992], [8.929, 4.836, 23.095], [2.381, 6.588, 23.46], [3.681, 1.333, 23.092], [3.653, 9.993, 19.38], [7.092, 9.113, 15.336], [6.264, 10.085, 21.991], [-0.103, 8.338, 21.704], [6.384, 10.056, 19.82], [7.055, 4.714, 17.615], [5.282, 8.556, 14.76], [9.733, 5.92, 14.171], [8.929, 1.339, 23.096], [2.618, 8.242, 19.36], [-0.101, 1.342, 21.705], [2.426, 4.833, 21.507], [1.011, 6.587, 21.988], [4.196, 3.998, 14.503], [6.882, 8.793, 17.318], [-0.103, 4.837, 21.702], [3.915, 3.247, 19.66], [0.637, 9.914, 11.444], [1.537, 3.106, 16.04], [1.533, 4.838, 17.878], [3.642, 8.16, 17.293], [3.508, 8.404, 15.478], [1.349, 1.143, 17.706], [3.918, 1.586, 17.775], [-0.199, 1.793, 14.349], [3.883, 4.728, 17.144], [1.356, 6.429, 16.025], [3.152, 3.108, 13.037], [-0.049, 3.645, 14.619], [2.53, 1.592, 13.662], [3.628, 6.368, 14.724], [7.24, 0.501, 14.845], [0.162, 1.922, 11.339], [3.613, 10.274, 15.802], [5.385, 3.195, 17.993], [8.057, 5.344, 15.784], [4.995, 10.236, 17.718], [2.492, 4.917, 15.956], [1.609, 0.622, 15.461], [8.609, 8.301, 14.473]]}, "notes_on_the_results": {"known_limit": "Where our DFT code holds a lanthanide's 4f shell in the core, it uses pslibrary's PAW files with an added f projector. That projector was set by agreement with VASP, so a repeat in VASP isn't wholly independent. "}, "run_times": ["melt and quench of 2 cells with the learned potential PET-MAD, 64 runs (168 atoms): 1,987 to 5,715 s each on 4 vCPUs (AMD EPYC, Intel Xeon).", "r²SCAN relaxation in our DFT code, 127 runs (168 atoms): 121 to 622 s each on 16 vCPUs (AMD EPYC, Intel Xeon).", "HSE06 single point in our DFT code, 4 runs (168 atoms): 424 to 1,151 s each on 16 vCPUs (AMD EPYC, Intel Xeon)."]}